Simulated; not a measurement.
{"formula": "RbDyMo2O8", "space_group": "P-3m1", "property": "relaxed structure and formation energy", "method": {"name": "r²SCAN", "program": "our DFT code", "known_error": "On compounds of trivalent lanthanides with 4f in the core in our tests, it missed measured volumes by 1.5% and five formation enthalpies by 0.1 eV per atom on average. Its competing phases and elements may have used any of our builds. Put on one zero, their energies agreed within 0.13 meV per atom in nine of ten, but about one magnetic run in fifty ended in another state."}, "notes": ["The hull is built from a list of measured and predicted phases of these elements, in the same method. Most of those were relaxed by a learned potential and then loosely by DFT, which in a few left the potential's cell as it was.", "A label such as O1 counts that element's sites, in the structure's order.", "The formation energy is relative to bcc Rb, hcp Dy (taken without spin, though weak 5d moments would lower that metal by about 20 meV per atom in r²SCAN with 4f frozen), bcc Mo and O₂ molecules.", "Dy is calculated as trivalent, with its 4f electrons held in the core, so their moment and levels are left out. Its PAW file is pslibrary's, regenerated with an added f projector that was set by agreement with VASP.", "Holding 4f in the core leaves false steps in formation energy from one lanthanide to the next. In our tests against measurement, and relative to La₂O₃, the sesquioxides in plain r²SCAN are bound too weakly by 0.4 eV for each Pr, 0.25 for Nd and 0.1 for Sm, and too strongly by up to 0.1 for Tb to Er and 0.2 for Tm. Gd's and Lu's, with 4f in the valence, are 0.15 and 0.2 too weak on that scale. The steps are smaller in alloys. The energy above the hull mostly cancels these steps. A frozen 4f shell overstates the lanthanides' contraction. In our r²SCAN tests against measured cells, insulators' volumes were typically 2% too large with Pr or Nd and 1 to 2% too small with Dy to Tm, against 0.5% too large with Y, La or Lu.", "The gap in r²SCAN is usually too narrow, but the 4f levels that are left out, above all Pr's and Tb's, can really lie inside a wide gap, and make the real one narrower still."], "values": {"formation_energy_eV_per_atom": -2.618, "energy_above_hull_meV_per_atom": 33, "band_gap_eV": 4.48, "gap_is_direct": false, "least_direct_gap_eV": 4.52, "density_g_per_cm3": 3.96, "volume_Å3_per_atom": 19.82, "magnetic_order_without_4f_moments": "none", "dimensions_of_bonding": 3, "is_polar": false, "nearest_neighbours_Å": {"Mo–O": 1.72, "Dy–O": 2.24, "Rb–O": 3.03}, "neighbours": {"Rb": "12 O (6 at 3.03 and 6 at 3.45 Å)", "Dy": "6 O at 2.24 Å [DyO₆ octahedron, angles 86 to 94°]", "Mo": "4 O (1 at 1.72 and 3 at 1.78 Å) [MoO₄ tetrahedron]", "O1": "1 Mo at 1.72 Å and 3 Rb at 3.45 Å", "O2": "1 Mo at 1.78 Å, 1 Dy at 2.24 Å and 1 Rb at 3.03 Å"}, "shortest_distances_of_other_pairs_Å": {"Rb–Dy": 3.85, "Rb–Mo": 3.93, "Dy–Mo": 3.97}, "lowest_mixture_of_other_formulas": [{"formula": "Dy2Mo3O12", "space_group": "C2/c", "share_of_atoms": 0.708, "formation_energy_eV_per_atom": -2.746, "structure_is_from": "the Materials Project"}, {"formula": "Rb2MoO4", "space_group": "C2/m", "share_of_atoms": 0.292, "formation_energy_eV_per_atom": -2.275, "structure_is_from": "the Materials Project"}], "energy_above_that_mixture_meV_per_atom": -10}, "structure": {"cell": {"a": 5.971, "c": 7.705}, "sites": [["Rb", "1a", 0, 0, 0], ["Dy", "1b", 0, 0, 0.5], ["Mo", "2d", "1/3", "2/3", 0.2455], ["O", "2d", "1/3", "2/3", 0.0222], ["O", "6i", 0.1703, 0.8297, 0.3201]], "relaxed_in": "r²SCAN", "before_relaxation": {"source": "a calculated one from the Open Quantum Materials Database", "space_group": "P-3m1", "cell": {"a": 5.941, "c": 7.502}, "sites": [["Rb", "1a", 0, 0, 0], ["Dy", "1b", 0, 0, 0.5], ["Mo", "2d", "1/3", "2/3", 0.2341], ["O", "2d", "1/3", "2/3", 0.0013], ["O", "6i", 0.1687, 0.8313, 0.3138]]}}, "notes_on_the_results": {"notes": ["DFT reaches this structure both by itself and after a learned potential has taken the relaxation's first steps. No distortion of lower symmetry was looked for, except any that an order of spins or orbitals brings, so the crystal may be unstable against one.", "Through its 6 O, Dy shares corners with 6 Mo. Through its 4 O, Mo shares corners with 3 Dy. That count leaves out Rb.", "The crystal lies 33 meV per atom above another structure of this formula, one from the Materials Project in space group Pbcn. That structure has a formation energy of −2.650 eV per atom and 16.3 Å³ per atom, and is listed with 48 atoms in its primitive cell. On its own mesh of k-points, that structure's gap is 4.0 eV in r²SCAN.", "No moments survive from a start with parallel spins.", "The band gap is indirect, from M to Γ. The least direct gap lies at Γ."]}, "run_times": {"relaxation_and_ground_state": ["The learned potential PET-OMat, first guess at the structure, which DFT may not use (12 atoms): 11 s on 4 vCPUs (Intel Xeon).", "Our DFT code, r²SCAN single point, 3 runs (12 atoms): from 18 s (36 k-points, spin-polarised) to 18 s (240 k-points) on 4 vCPUs (Intel Xeon), summing to 54 s.", "Our DFT code, r²SCAN relaxation, 2 runs (12 atoms, 36 k-points, 6 steps): 11 to 12 s each on 4 vCPUs (Intel Xeon).", "Our DFT code, r²SCAN single point with band energies, 2 runs (12 atoms, 36 k-points): 10 s (bands at 14 k-points) and 13 s (bands at 38 k-points) on 4 vCPUs (Intel Xeon).", "Together these used 7.4 vCPU-minutes."]}}